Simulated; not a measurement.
{"formula": "Sr6Al7O16F", "space_group": "I-42d", "property": "point defect", "of": {"defect": "Si on Al's site", "site": ["Al", "16e", 0.0163, 0.7301, 0.392]}, "method": {"name": "r²SCAN supercell at one k-point, searched from several starting structures in PBEsol, relaxed in VASP, given its energies by single points in our DFT code, corrected for its size, and set against HSE06's band edges", "program": "VASP 6.6.1 for the supercells' structures, with our DFT code for their energies, our DFT code for the band edges and the permittivity, and pydefect 0.10.1 for the correction", "known_error": "Twenty donors' levels were 0.15 eV from measured ones on average, but the seven deeper than 0.1 eV were 0.4 off and the worst 1.4; formation energies were 0.5 eV off for Schottky and Frenkel pairs, nearly all in halides, and a like calculation of neutral oxygen vacancies was 0.8 eV off. All those tests but the oxygen vacancies' had VASP's energies for the supercells, and not our DFT code's. The cells weren't relaxed again in our DFT code, which would usually change the energies only slightly."}, "notes": ["The remaining notes are on the crystal's structure and ground state.", "The gap in r²SCAN is typically 20 to 30% too narrow, by our tests."], "caution": "Some of these results are doubtful; see the notes after them.", "values": {"host_band_gap_eV": 5.26, "stable_charges": [1, 0], "transition_levels": [{"charges": "+1/0", "above_valence_band_eV": 5.17, "below_conduction_band_eV": 0.09, "kind": "shallow donor"}], "formation_energy_with_fermi_level_at_valence_band_top_eV": {"+1": -3.45, "0": 1.73, "-1": 7.21}, "formation_energy_with_fermi_level_in_mid_gap_eV": -0.82, "growth_for_these_energies": {"favours_the_defect": "most", "chemical_potentials_from_elements_at_0_K_eV": {"Si": -0.36, "Al": -0.68}, "in_equilibrium_with": ["solid Sr₃Al₄O₉ (structure by analogy)", "solid Sr₂Al₃O₆F (structure by analogy)", "solid Sr₃AlO₄F from the Materials Project", "solid Sr₆Al₇O₁₆ (structure by analogy)", "solid Sr₂SiO₄ from the Materials Project"]}}, "structure": {"cell": {"a": 12.376, "c": 12.187}, "sites": [["Sr", "8c", 0, 0, 0.2993], ["Sr", "8d", 0.1057, 0.25, 0.125], ["Sr", "8d", 0.6403, 0.25, 0.125], ["Al", "4a", 0, 0, 0], ["Al", "8d", 0.3731, 0.25, 0.125], ["Al", "16e", 0.0163, 0.7301, 0.392], ["O", "16e", 0.0378, 0.2021, 0.7262], ["O", "16e", 0.048, 0.6021, 0.3373], ["O", "16e", 0.0669, 0.1907, 0.3119], ["O", "16e", 0.1474, 0.7153, 0.8309], ["F", "4b", 0, 0, 0.5]], "relaxed_in": "r²SCAN", "starting_structure": "a guess, made by putting other elements into another crystal's structure, and relaxing or resizing it with learned potentials"}, "ground_state": {"method": "r²SCAN", "program": "our DFT code", "energy_above_hull_meV_per_atom": 1, "magnetic_order": "none"}, "notes_on_the_results": {"notes": ["Charges from +1 to −1 were calculated, in a supercell of 60 atoms whose images lie 10.7 Å apart. There, at one mean-value k-point, away from Γ, VASP relaxed 14 defect structures with PBEsol, and then, with r²SCAN, the best at each charge that the defect held. A relaxation stops, often at its first step in the second functional, once it is predicted to gain under 4 meV more in the first or 8 meV in the second, and that gain is counted. One that runs out of steps may have up to 50 meV left. The size correction (after Kumagai and Oba) uses a static permittivity of 9.0 to 9.4 by axis. Of three sites it is on the one that is lowest at a charge of +1, by 0.02 and 0.36 eV in PBEsol. Its other charges were started only there, and on another site its levels may differ.", "Aligned by the mean electrostatic potential, HSE06's valence-band top lies 0.79 eV below r²SCAN's, and its conduction-band bottom 0.30 eV above r²SCAN's, whose gap is 4.17 eV with the supercell's settings. Unless it is said below, a deep level stays put while those edges move, so its depth changes by that edge's shift.", "The formation energies and levels are from single points in our DFT code with r²SCAN, at the same k-point, on the structures that VASP relaxed: the perfect cell's and the defect's at charges of +1, 0 and −1. The elements' energies are our DFT code's too, as the chemical potentials are. The structures, the spins, the orbitals that decide which states count and the band masses are VASP's. So are r²SCAN's own gap and band edges above.", "The level (+1/0) is shallow: no deeper state of its electron was found by a search that began in PBEsol, and a hydrogen-like model with a calculated band mass of 0.54 free-electron masses binds it by roughly 0.088 eV. No negative state was found to be stable in the gap (though the crossing (+1/−1) lies only 0.07 eV inside the conduction band).", "At a charge of +1, it has 4 O at 1.61 to 1.66 Å, where Al had 4 O at 1.72 to 1.79 Å.", "At a charge of −1 it or the atoms near it can rearrange, but the best such structure that was found misses being stable by 0.22 eV where it comes nearest: it has 3 O at 1.67 to 1.72 Å, where Al had 4 O at 1.72 to 1.79 Å (of which 1 O is now 3.38 Å away), and lies 1.4 Å off the site.", "F₂ and O₂ are taken as no richer than at 1000 K and 1 bar, and all else is at 0 K. With the Fermi level less than 3.45 eV above the valence-band top its energy is below zero, so it would form until it had pushed the Fermi level back.", "Only the nearest neighbours are listed, so longer bonds may be left out. HSE06 often makes so wide a gap too narrow, by a few tenths of an eV or, in the widest, by over 2 eV, so levels may lie further from one edge or both than is given, and one just inside the true gap may be missed. The edges' error also passes into the formation energies of charged states, and of those with a shallow or localised carrier."]}, "run_times": {"this_property": ["Our DFT code, r²SCAN single point (60 atoms, 16 k-points): 46 s on 4 vCPUs (Intel Xeon).", "Our DFT code, HSE06 single point (60 atoms, 2×2×2 k-mesh): 3.4 min on 32 vCPUs (Intel Xeon).", "Our DFT code, r²SCAN single point with band energies (60 atoms, 3×3×3 k-mesh, bands at 4 k-points): 20 s on 16 vCPUs (Intel Xeon).", "Our DFT code, r²SCAN DFPT Γ-point phonons, permittivity and Born charges with their ground state (60 atoms, 16 k-points, further k-points of its own for the field's response): 4.0 min on 16 vCPUs (Intel Xeon).", "pydefect, finite-size charge corrections, 13 runs: 3 to 4 s each on 4 vCPUs (AMD EPYC), summing to 42 s.", "Our DFT code, r²SCAN single point, 4 runs (60 atoms, 1 k-point): from 29 s to 32 s (charged cell) on 4 vCPUs (Intel Xeon), summing to 2.0 min.", "Its runs, timed or not, include those on the perfect crystal, and any on an element, but not those behind its hull of competing phases."]}}